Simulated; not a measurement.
{"formula": "Mn6Zn2CN", "space_group": "P4/mmm", "property": "optical response and colour of a metal", "method": {"name": "r²SCAN", "program": "dft", "known_error": "In our tests on 21 metals, its reflectance near 633 nm missed the measured one by 4 percentage points in the median, but by 19 to 28 in copper, TiN and AuAl₂, and in an earlier test by 38 in VN."}, "notes": ["The spectrum is that of independent particles, without local fields or spin–orbit coupling. The free electrons' damping isn't calculated, but taken as 0.1 eV. The transitions between bands are smeared by 0.1 eV, and their lifetimes, which would smooth peaks and dips, are left out.", "A reflectance is a flat surface's at normal incidence, and the colour is that of its mirror reflection in daylight. They and ε are means over polarisations. The film is free-standing and has that mean ε, and the sunlight is AM1.5G. The sphere is far smaller than the wavelength, and a value for a range is a mean over photon energy.", "These are the figures of the magnetic order that is given, and can change much with that order. The plasma energy and colour can be far off if the moments are false.", "The lowest plasmon is taken as the first energy at which ε₁ rises through zero with an ε₂ under 2, or under 5 if that zero is sharp. The strongest peak of energy loss can lie far higher. Over 8 eV ε₁ often grazes zero, so the plasmon can be many eV wide, and another zero could have counted. Its energy hasn't been tested against measurement.", "The remaining notes are on the crystal's structure and ground state.", "r²SCAN can give a metal moments that are too large, or that the real one lacks, and can choose the wrong order.", "r²SCAN's large moments on Mn made several metals' volumes over 5% too large in our tests."], "caution": "The crystal's structure or ground state is in some doubt; see the notes after the results.", "structure": {"cell": {"a": 3.991, "c": 7.864}, "sites": [["Mn", "2e", 0, 0.5, 0.5], ["Mn", "2f", 0, 0.5, 0], ["Mn", "2g", 0, 0, 0.2505], ["Zn", "2h", 0.5, 0.5, 0.2379], ["C", "1a", 0, 0, 0], ["N", "1b", 0, 0, 0.5]], "relaxed_in": "r²SCAN", "starting_structure": "a calculated one from the Materials Project"}, "values": {"unscreened_plasma_energy_of_free_electrons_eV": 3.14, "least_unscreened_plasma_energy_over_polarisations_eV": 2.65, "polarisation_of_plasmon_and_onset": "across c", "lowest_plasmon_eV": 15.07, "interband_onset_eV": null, "reflectance_percent": {"450 nm": 46, "550 nm": 49, "633 nm": 46, "650 nm": 46}, "permittivity_at_633_nm": {"ε1": 7.1, "ε2": 17}, "interband_ε2": {"0.5 eV": 32, "0.75 eV": 33, "1 eV": 20, "1.25 eV": 19, "1.5 eV": 18, "2 eV": 18, "3 eV": 12, "5 eV": 7.9}, "colour_CIELAB": {"L*": 75, "a*": -1, "b*": 3, "C*": 3}, "sunlight_absorbed_by_an_opaque_piece_percent": 51, "daylight_through_a_10_nm_film_percent": 26, "width_of_hyperbolic_range_eV": 0.0, "absorption_of_a_small_sphere_in_water_um2_per_um3": {"400 to 700 nm": 15, "700 to 1350 nm": 6.2}, "mean_interband_ε2_from_800_to_2500_nm": 24}, "ground_state": {"method": "r²SCAN", "program": "dft", "energy_above_hull_meV_per_atom": 0, "magnetic_order": "ferrimagnetic", "kind_of_order_is_decided_in_this_method": false}, "notes_on_the_results": {"notes": ["The free electrons' plasma energy is 3.14 eV (3.4 across c and 2.6 along c). The plasmon is given for light polarised across c, where the crystal conducts best. That polarisation's ε₁ first rises through zero at 0.91 eV, but with an ε₂ of 21 that is too damped to count as a plasmon. The lowest zero that is sharp, or has little loss, is the plasmon at 15.07 eV.", "Up to 8 eV, the mean ε₂ of the transitions between bands has a local peak of 36 at 0.6 eV. For light polarised across c, the ε₂ of the transitions between bands is already over 1 at 0.3 eV, the lowest energy that is looked at, so no onset is given. A clear window, in which it stays under 1 just above the plasmon, is looked for only where the plasmon lies under 5 eV.", "The absorption of a small sphere of it in water has no strong, clear peak between 0.5 and 5 eV, but rises to 49 μm² per μm³ by 5 eV. The sphere's plasmon needs ε₁ near −3.5 and a small ε₂.", "From 3.28 eV to 3.62 eV, ε₁ is negative for one polarisation and positive for another, and that is the widest of several such stretches. But to count as hyperbolic it has to be larger in size than ε₂ in both, and no such range is 0.05 eV wide. Within that stretch it comes nearest at 3.57 eV, where ε is 0.74 + 9.3i across c and −0.63 + 8.6i along c.", "The remaining notes are on the crystal's structure and ground state.", "The magnetic order is undecided, since the lowest states are too close to rank with confidence."]}, "run_times": {"this_property": ["r²SCAN single point with independent-particle optics (10 atoms, 784 k-points, 196-point k-mesh for the optics, 137 bands, k·p interpolation between the k-points, spin-polarised): 45 s on 16 vCPUs (AMD EPYC)."]}}